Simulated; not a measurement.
{"formula": "Rb2Ce2HfS6", "space_group": "C2/m", "property": "a calculation that gave no result", "of": {"calculation": "an absorption spectrum", "settings": {"gap": "HSE06", "wavelength": 589, "thickness": 500}}, "method": {"name": "an absorption spectrum, for the crystal as relaxed in r²SCAN+rVV10", "program": "dft"}, "notes": ["The remaining notes are on the crystal's structure and ground state.", "r²SCAN leaves the 4f electron of trivalent Ce at the Fermi level, which can make an insulator a metal. A partly filled 4f shell has several states in r²SCAN, and a calculation can end in one that is up to 0.1 eV per atom above the lowest.", "Beside the open 4f shell of trivalent Ce, Eu or Yb, the gap in r²SCAN+rVV10 usually opens at the 4f levels, and was 4 to 8 times too narrow in our tests on five oxides.", "r²SCAN+rVV10 can choose the wrong magnetic order, or give one to a crystal that really has none."], "caution": "The crystal's structure or ground state is in some doubt; see the notes after the results.", "structure": {"cell": {"a": 7.062, "b": 12.046, "c": 8.07, "beta": 107.34}, "sites": [["Rb", "4g", 0, 0.1724, 0], ["Ce", "4h", 0, 0.3341, 0.5], ["Hf", "2c", 0, 0, 0.5], ["S", "4i", 0.2355, 0, 0.311], ["S", "8j", 0.2172, 0.1528, 0.6893]], "relaxed_in": "r²SCAN+rVV10", "starting_structure": "a calculated one from the Alexandria database"}, "ground_state": {"method": "r²SCAN+rVV10", "program": "dft", "energy_above_hull_meV_per_atom": 32, "magnetic_order": "ferromagnetic", "kind_of_order_is_decided_in_this_method": false}, "notes_on_the_results": {"notes": ["The electrons settled in another state when the spectrum was calculated.", "The remaining notes are on the crystal's structure and ground state.", "The magnetic order is undecided, since the lowest states are too close to rank with confidence.", "The gap depends on the order: in r²SCAN+rVV10 and on the same k-points, another state, with opposed spins and no net moment, has a gap that is 0.12 eV wider."]}, "run_times": {"this_calculation": ["r²SCAN+rVV10 single point with independent-particle optics (11 atoms, 135 k-points, 87 empty bands, k·p interpolation between the k-points, spin-polarised): 11 min on 16 vCPUs (Intel Xeon)."]}}